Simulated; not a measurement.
{"material": "BaGeO₃/Ba₀.₅Pb₀.₅Hf₀.₂₅Ti₀.₇₅O₃ on BaGeO₃(001)", "family": "junctions of perovskite oxides", "design": {"substrate": "BaGeO3", "face": "001", "first": "BaGeO3", "second": "Ba0.5Pb0.5Hf0.25Ti0.75O3"}, "method": "PAW at 520 eV. Each layer is relaxed in r²SCAN as a strained bulk crystal. Its band edges are those of a dielectric-dependent hybrid, which is PBE0 with its share of exact exchange set once to the inverse of the layer's electronic permittivity in r²SCAN. r²SCAN adds the shifts from a finer k-mesh and from spin–orbit coupling. The potentials at the atoms of an r²SCAN superlattice line up the two layers, whose middles are held while the interfaces relax, and the barriers are the mean of its two interfaces'.", "check_against_measurements": {"summary": "The barrier for holes was compared with five measured junctions (Schafranek et al., 2011; Treske et al., 2015; Baniecki et al., 2017; Kim et al., 2019; Hoffmann et al., 2026), which are too few for a verdict. Two of the five are photoemission values that their authors think 0.3 and 0.4 eV too small, and two more junctions were left out since laboratories disagree. Its mean error was 0.58 eV in a value, more than the measured values' mean size of 0.34 eV, and 0.43 eV in a change between two junctions, which beats predicting no change (0.73 eV) only through one of the five. Two barriers calculated as 1.1 eV were measured as 0.16 and 0.30 eV, and one calculated as −0.54 eV as 0.15 eV. HSE06, which hadn't been chosen beforehand, did better on the same five, with 0.37 eV in a value and 0.16 eV in a change. The barrier for electrons did worse than predicting no change, with a mean error of 1.2 eV on six junctions, whose values were derived from valence offsets and gaps, or from tunnelling fits that their authors call underestimates (Kim et al., 2017 and 2019; Cho et al., 2021). Alloys and the gaps are unchecked.", "properties": {"barrier for holes": {"bar": "missed, with too few cases, an error in a change of 0.43 eV, against a bar of 0.35 and 0.73 for predicting no change, and an error in a value of 0.58 eV, against a bar of 0.17", "least_change_taken_as_resolved": "0.75 eV"}}, "failed": {"barrier for electrons": "an error in a change of 0.83 eV, against a bar of 0.13 and 0.27 for predicting no change"}}, "no_result": "A layer has next to no gap in r²SCAN, so it has no permittivity to set the hybrid by.", "run_times": ["r²SCAN relaxation of a strained layer in the DFT code, 4 runs (20 atoms): 23 to 111 s each on 16 vCPUs (AMD EPYC, Intel Xeon).", "a step, with no result: 7 s on 16 vCPUs (AMD EPYC)."]}